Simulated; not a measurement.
{"formula": "AgAsSe3F6", "space_group": "C2/m", "property": "quasiparticle band gap", "method": {"name": "G₀W₀ from r²SCAN with the DFT code's correction for the incomplete basis, without phonons or spin–orbit coupling, but for the values that name the coupling", "program": "The DFT code, with the basis correction from", "known_error": "In our tests on 29 compounds of Ag, G₀W₀ from r²SCAN with the basis correction and the self-energy's diagonal alone missed 16 measured band gaps by 0.2 eV on average (by 7% in the median) and by 0.4 at worst, and was too wide in 4 and too narrow in 12. It lay from 0.27 eV below to 0.70 eV above the 13 measured optical gaps, which excitons can lower, and differed from them by 9% in the median. Spin–orbit coupling was included in those tests."}, "notes": ["For the gap with spin–orbit coupling, each band edge is moved as the coupling moves it in r²SCAN.", "Excitons absorb light below this gap: by some tens of meV in a covalent semiconductor, by up to several tenths of an eV in an oxide, and by 1 to 4 eV where molecular ions or separate groups, such as NO₂⁻ or VO₄³⁻, hold them.", "Coordinates of k are in the reciprocal axes of the conventional cell."], "caution": "Some of these results are doubtful; see the notes after them.", "structure": {"cell": {"a": 9.196, "b": 15.287, "c": 5.228, "beta": 92.59}, "sites": [["Ag", "2a", 0, 0, 0], ["Ag", "2d", 0, 0.5, 0.5], ["As", "4g", 0, 0.3244, 0], ["Se", "4i", 0.2249, 0, 0.6195], ["Se", "8j", 0.1099, 0.1184, 0.3949], ["F", "8j", 0.099, 0.3278, 0.2906], ["F", "8j", 0.1123, 0.2445, 0.8837], ["F", "8j", 0.1148, 0.4066, 0.887]], "relaxed_in": "r²SCAN+rVV10", "starting_structure": "a measured one from the Crystallography Open Database"}, "values": {"band_gap_eV": 3.65, "gap_type": "indirect, but nearly direct", "valence_top_at": "zone-boundary point k = (0, 1, 0)", "conduction_bottom_at": "near k = (0.17, 0.92, −0.12)", "least_direct_gap_eV": 3.67, "least_direct_gap_at": "zone-boundary point k = (0, 1, 0)", "numerical_error_eV": 0.25, "quasiparticle_weight_at_valence_top": 0.78, "quasiparticle_weight_at_conduction_bottom": 0.79, "gap_between_the_same_states_in_r²SCAN_eV": 1.92, "gap_between_the_same_states_with_bare_exchange_eV": 9.3, "band_gap_with_spin_orbit_eV": 3.62, "conduction_bottom_with_spin_orbit_at": "near k = (0.19, 0.98, −0.1)", "least_direct_gap_with_spin_orbit_eV": 3.64}, "ground_state": {"method": "r²SCAN+rVV10", "program": "dft", "energy_above_hull_meV_per_atom": 0, "band_gap_eV": 1.9, "magnetic_order": "none"}, "notes_on_the_results": {"notes": ["G₀W₀ starts from r²SCAN without rVV10, whose gap on this structure is 1.92 eV.", "At their nearest, the two edges' k-points lie 0.18 Å⁻¹ apart.", "Other k-points, in another valley or along a flat band, lie so near an edge in energy that whether the gap is direct is too close to tell. Taken at face value, the valence band is 0.05 eV lower at the zone-boundary point k = (0.5, 0.5, 0) than at the zone-boundary point k = (0, 1, 0).", "On 16 k-points, with the screening and the empty bands cut off at 100 eV, G₀W₀'s gap is an unconverged 3.50 eV between the final edge states. Extrapolating the mesh, from 8 and 16 points, changes that by −0.01 eV. The DFT code's own correction for the incomplete basis, taken from two further runs on that finer mesh, one without it and one with it and with the program's own choice of bands and screening cutoff, changes it by +0.15 eV. An edge lies between the mesh's points, where the correction is interpolated. The numerical error is about ±0.25 eV, mostly from the basis. The basis's share of that error isn't measured for this crystal, but is taken as 40% of the correction, and at least 0.25 eV.", "The compact d levels of Ag converge very slowly with the basis in GW, so where they form a band edge, the gap rests on the DFT code's correction for that basis, and may be off by a few tenths of an eV.", "As is usual, this G₀W₀ takes only the self-energy's diagonal, and linearises the quasiparticle equation. The weights Z are from the runs without the basis correction.", "The DFT code gives the quasiparticle levels and their correction for the basis, and our own scripts extrapolate them in k-points and interpolate them onto a denser mesh of k-points."]}, "run_times": {"this_property": ["G₀W₀@r²SCAN quasiparticle energies with their ground state, 2 runs (22 atoms, 958 bands, 100 eV screening cutoff): 18 s (8 k-points) and 30 s (16 k-points) on 16 vCPUs (AMD EPYC).", "r²SCAN+rVV10 single point with band energies, 2 runs (22 atoms, 36 k-points): 15 s (bands at 3 k-points) and 22 s (bands at 2 k-points) on 4 vCPUs (AMD EPYC).", "G₀W₀@r²SCAN quasiparticle energies without the basis correction, with their ground state (22 atoms, 16 k-points, 958 bands, 100 eV screening cutoff): 3.6 min on 4 vCPUs (Intel Xeon).", "G₀W₀@r²SCAN quasiparticle energies with the basis correction, with their ground state (22 atoms, 16 k-points, 618 bands, 101 eV screening cutoff): 3.2 min on 4 vCPUs (Intel Xeon).", "r²SCAN single point (22 atoms, 36 k-points): 12 s on 4 vCPUs (AMD EPYC).", "r²SCAN single point (22 atoms, 120 k-points): 12 s on 16 vCPUs (AMD EPYC).", "r²SCAN single point with band energies (22 atoms, 36 k-points, bands at 64 k-points): 11 s on 16 vCPUs (AMD EPYC).", "r²SCAN single point with band energies, 2 runs (22 atoms, 36 k-points): 15 s (bands at 6 k-points) and 15 s (bands at 10 k-points) on 4 vCPUs (AMD EPYC).", "r²SCAN+SOC single point with band energies (22 atoms, 36 k-points, with a search for the band edges over many further k-points): 31 s on 16 vCPUs (AMD EPYC).", "r²SCAN single point with band energies (22 atoms, 36 k-points, bands at 2 k-points): 14 s on 4 vCPUs (AMD EPYC).", "Together these used 61 vCPU-minutes."]}}